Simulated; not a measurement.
{"formula": "Ba2FeInO6", "space_group": "Fm-3m", "property": "relaxed structure and formation energy", "method": {"name": "r²SCAN+U (U = 2.5 eV on Fe)", "program": "dft", "known_error": "On oxides and halides with a U in our tests, it missed measured formation enthalpies by 0.03 eV per atom and volumes by 1% on average. Its competing phases and elements may have used any of our builds. Put on one zero, their energies agreed within 0.13 meV per atom in nine of ten, but about one magnetic run in fifty ended in another state."}, "notes": ["A learned potential took the relaxation's first steps, and DFT finished it. No distortion of lower symmetry was looked for, except any that an order of spins or orbitals brings, so the crystal may be unstable against one.", "The hull is built from a list of measured and predicted phases of these elements, in the same method. Most of those were relaxed by a learned potential and then loosely by DFT, which in a few left the potential's cell as it was.", "The energies of the metals with a U, and of O₂, F₂ and Cl₂, each have a shift that is fitted to measured formation enthalpies.", "The states at the Fermi level are averaged over about 0.1 eV.", "The formation energy is relative to bcc Ba, Fe's fitted energy, tetragonal In and O₂'s fitted energy.", "Our list of phases has no other structure of this formula, so none was compared.", "r²SCAN+U can choose the wrong magnetic order, or give one to a crystal that really has none."], "caution": "Some of these results are doubtful; see the notes after them.", "values": {"formation_energy_eV_per_atom": -2.176, "energy_above_hull_meV_per_atom": 45, "band_gap_eV": 0.0, "states_at_fermi_level_per_eV_per_atom": 0.23, "unenhanced_sommerfeld_coefficient_mJ_per_K2_per_mol_of_atoms": 0.55, "density_g_per_cm3": 6.73, "volume_Å3_per_atom": 13.35, "magnetic_order": "ferromagnetic", "kind_of_order_is_decided_in_this_method": true, "net_moment_μB_per_formula_unit": 3.29, "dimensions_of_bonding": 3, "is_polar": false, "nearest_neighbours_Å": {"Fe–O": 1.91, "In–O": 2.15, "Ba–O": 2.87}, "neighbours": {"Ba": "12 O at 2.87 Å [BaO₁₂ cuboctahedron]", "Fe": "6 O at 1.91 Å [FeO₆ octahedron]", "In": "6 O at 2.15 Å [InO₆ octahedron]", "O": "1 Fe at 1.91 Å, 1 In at 2.15 Å (Fe–O–In 180°) and 4 Ba at 2.87 Å"}, "shortest_distances_of_other_pairs_Å": {"Ba–Fe": 3.51, "Ba–In": 3.51}, "lowest_mixture_of_other_formulas": [{"formula": "BaFeO3", "space_group": "R3m", "share_of_atoms": 0.333, "formation_energy_eV_per_atom": -2.208}, {"formula": "Ba2FeInO5", "space_group": "Ima2", "share_of_atoms": 0.3, "formation_energy_eV_per_atom": -2.417, "structure_is_by_analogy": true}, {"formula": "BaO2", "space_group": "I4/mmm", "share_of_atoms": 0.2, "formation_energy_eV_per_atom": -2.186, "structure_is_from": "the Materials Project"}, {"formula": "In2O3", "space_group": "Ia-3", "share_of_atoms": 0.167, "formation_energy_eV_per_atom": -1.94, "structure_is_from": "the Materials Project"}], "energy_above_that_mixture_meV_per_atom": 45}, "structure": {"cell": {"a": 8.113}, "sites": [["Ba", "8c", 0.25, 0.25, 0.25], ["Fe", "4a", 0, 0, 0], ["In", "4b", 0.5, 0.5, 0.5], ["O", "24e", 0.235, 0, 0]], "relaxed_in": "r²SCAN+U (U = 2.5 eV on Fe)", "before_relaxation": {"source": "a calculated one from the Alexandria database", "space_group": "Fm-3m", "cell": {"a": 8.287}, "sites": [["Ba", "8c", 0.25, 0.25, 0.25], ["Fe", "4a", 0, 0, 0], ["In", "4b", 0.5, 0.5, 0.5], ["O", "24e", 0.2381, 0, 0]]}}, "notes_on_the_results": {"notes": ["Through its 12 O, Ba shares faces with 6 Ba, 4 Fe and 4 In, and corners with 12 Ba. Through its 6 O, Fe shares faces with 8 Ba, and corners with 6 In. Through its 6 O, In shares faces with 8 Ba, and corners with 6 Fe.", "Occupations of the d shells' natural orbitals, out of 1 for each spin, with U = 2.5 eV on Fe: Fe, majority 0.99 × 3, 0.77 × 2 and minority 0.37 × 2, 0.19 × 3.", "The electrons with a U may settle in several states, and this is the lowest that a search found in this cell.", "It has no gap, as the valence and conduction bands overlap, by at least 0.30 eV.", "The crystal comes out as a metal with its U, which suits insulators: a U favours moments, and an order of charges or orbitals that would open a gap can be missed."]}, "run_times": {"relaxation_and_ground_state": ["The learned potential PET-OMat, first guess at the structure, which DFT may not use (10 atoms): 12 s on 4 vCPUs (Intel Xeon).", "r²SCAN+U single point, 24 runs (spin-polarised): from 7 s (10 atoms, 4×4×4 k-mesh) to 21 s (10 atoms, 1,024 k-points) on 4 vCPUs (AMD EPYC), summing to 4.7 min.", "r²SCAN+U single point, 3 runs (spin-polarised): from 15 s (40 atoms, 64 k-points, light settings) to 33 s (40 atoms, 256 k-points) on 16 vCPUs (AMD EPYC), summing to 63 s.", "r²SCAN+U search for the lowest filling of the orbitals, 2 runs (10 atoms, 16 k-points, spin-polarised, light settings): 5 to 23 s each on 4 vCPUs (AMD EPYC).", "r²SCAN+U relaxation, 2 runs (spin-polarised, 5 steps): 13 s (10 atoms, 7×7×7 k-mesh) and 19 s (20 atoms, 196 k-points) on 16 vCPUs (AMD EPYC).", "r²SCAN+U single point (10 atoms, 6×6×6 k-mesh, light settings): 6 s on 4 vCPUs (AMD EPYC).", "r²SCAN+U single point with band energies, 2 runs (10 atoms, 1,024 k-points, spin-polarised): 15 s (bands at 72 k-points) and 26 s (bands at 201 k-points) on 16 vCPUs (AMD EPYC).", "r²SCAN+U single point with band energies, 3 runs (10 atoms, 1,024 k-points, spin-polarised): from 19 s (bands at 3 k-points) to 23 s (bands at 12 k-points) on 4 vCPUs (AMD EPYC), summing to 64 s.", "Together these used 62 vCPU-minutes."]}}